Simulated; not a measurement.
{"formula": "CaLaIn2", "space_group": "I4/mmm", "property": "electric field gradients and quadrupole couplings", "method": {"name": "r²SCAN", "program": "dft", "known_error": "In our tests on 74 crystals, 83 quadrupole couplings of various elements lay typically 10% from the measured ones, and within 25% four times in five, though small ones can be far off."}, "notes": ["The gradients are for atoms at rest. Vzz is the tensor's principal value of largest size. A coupling is the size of eQVzz/h, for the isotope's tabulated quadrupole moment Q (Stone, IAEA, INDC(NDS)-0833, 2021).", "Spin–orbit coupling is left out, which can move the gradients at and beside In. In our tests it moved some heavy elements' by next to nothing, and Bi's in Bi₂Se₃ by over half."], "caution": "Some of these results are doubtful; see the notes after them.", "structure": {"cell": {"a": 7.29, "c": 8.902}, "sites": [["Ca", "4e", 0, 0, 0.2012], ["La", "4d", 0, 0.5, 0.25], ["In", "8h", 0.2898, 0.2898, 0]], "relaxed_in": "r²SCAN", "starting_structure": "a calculated one, made by putting other elements into a structure from the Materials Project or the Crystallography Open Database and relaxing it with the learned potential PET-OMat"}, "values": {"sites": {"Ca": {"Vzz_1e21_V_per_m2": -0.04, "asymmetry": 0.0, "isotope": "43Ca", "quadrupole_coupling_size_MHz": 0.041, "highest_NQR_line_MHz": 0.009}, "La": {"Vzz_1e21_V_per_m2": -4.12, "asymmetry": 0.0, "isotope": "139La", "quadrupole_coupling_size_MHz": 20.5, "highest_NQR_line_MHz": 4.39}, "In": {"Vzz_1e21_V_per_m2": -8.65, "asymmetry": 0.66, "Vzz_axis": "along c", "isotope": "115In", "quadrupole_coupling_size_MHz": 161, "highest_NQR_line_MHz": 25.9}}}, "ground_state": {"method": "r²SCAN", "program": "dft", "energy_above_hull_meV_per_atom": 0, "magnetic_order": "none"}, "notes_on_the_results": {"notes": ["By Löwdin's projections, In's p orbital along the axis of Vzz holds 0.90 electrons, and the two across it 0.73 each on average. These counts move charge from anions to cations, so they compare only between sites with like neighbours, and to about 0.03 electron. In our tests an imbalance of under 0.2 electron followed the gradient poorly.", "At Ca and La, a coarser mesh of k-points may change the gradient by up to a quarter, or by 0.04 × 10²¹ V/m² where it is small."]}, "run_times": {"this_property": ["r²SCAN single point with electric field gradients (8 atoms, 12×12×12 k-mesh): 11 s on 16 vCPUs (AMD EPYC).", "r²SCAN single point with electric field gradients (8 atoms, 10×10×10 k-mesh): 25 s on 4 vCPUs (AMD EPYC).", "r²SCAN single point (8 atoms, 384 k-points): 20 s on 4 vCPUs (AMD EPYC).", "Together these used 5.9 vCPU-minutes."]}}